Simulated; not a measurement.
{"formula": "Bi2Mo3O12", "space_group": "P2_1/c", "property": "an insulator's band gap by Slater's half-occupation idea, a semilocal stand-in for GW", "method": {"name": "the DFT-1/2 method, starting from the crystal as relaxed in r²SCAN", "program": "VASP 6.6.1; Quantum ESPRESSO 7.5 for the free atoms' tabulated potentials", "run_in": "PBEsol-1/2", "in_general": "Ferreira, Marques and Teles's method (2008) adds to PBEsol the change in an atom's potential on losing half an electron, cut off to give the widest gap. It is self-consistent, without spin–orbit coupling. Against Tran and Blaha's measured gaps (2017), ours average 0.3 eV too wide for 32 semiconductors (at worst 1.0), and too narrow for five wide-gap oxides (0.5), seven wide-gap halides (1.0), and copper(I) oxide and halides (0.9). Quantum ESPRESSO's atomic code gives that change in the potential, and VASP the levels. Our own scripts trim the change, add it to the PAW data, choose the shells and radii, and find the band edges.", "caveats": ["Its base functional and its rule for d shells were kept here partly because the alternatives overshot measured gaps further, and this crystal may have been among those compared."]}, "values": {"band_gap_in_PBEsol-1/2_in_eV": 3.82, "excess_of_the_least_direct_gap_over_the_band_gap_in_PBEsol-1/2_in_eV": 0.03}, "structure": {"cell": {"a": 7.709, "b": 11.463, "c": 11.951, "beta": 114.61}, "sites": [["Bi", "4e", 0.09, 0.1294, 0.4181], ["Bi", "4e", 0.2634, 0.6329, 0.7562], ["Mo", "4e", 0.0435, 0.6139, 0.4191], ["Mo", "4e", 0.2601, 0.1321, 0.8006], ["Mo", "4e", 0.4241, 0.6501, 0.1073], ["O", "4e", 0.0444, 0.2087, 0.8007], ["O", "4e", 0.0606, 0.0542, 0.2394], ["O", "4e", 0.1276, 0.2108, 0.0783], ["O", "4e", 0.1345, 0.5493, 0.5777], ["O", "4e", 0.1564, 0.0584, 0.6603], ["O", "4e", 0.2219, 0.6962, 0.1489], ["O", "4e", 0.2319, 0.7043, 0.4328], ["O", "4e", 0.2962, 0.5606, 0.9791], ["O", "4e", 0.3035, 0.0289, 0.9111], ["O", "4e", 0.3754, 0.2069, 0.4284], ["O", "4e", 0.4568, 0.0503, 0.2799], ["O", "4e", 0.4881, 0.185, 0.7973]], "relaxed_in": "r²SCAN", "starting_structure": "a calculated one from the Materials Project"}, "notes_on_the_results": {"notes": ["Band gap in PBEsol-1/2, by VASP, on the structure that r²SCAN gave: 3.82 eV, indirect, from a point near k = (0.1, 0, 0.4) to Γ. At their nearest, the two edges' k-points lie 0.28 Å⁻¹ apart. The least direct gap is 3.85 eV, at a point near k = (0.1, 0, 0.34). Here k is in the reciprocal axes of the conventional cell.", "In plain PBEsol, the valence top's projection on the atoms' orbitals is 76% O p and 17% Bi s. Bi 6s held at least a quarter of the top at a later stage, once another shell had been corrected. Half an electron was taken from each of O 2p and Bi 6s.", "The radii were scanned on a coarser k-mesh, where plain PBEsol gives a gap of 2.60 eV. Each shell was scanned with the other kept shells corrected. With O 2p's potential cut off at 1.10, 1.28 and 1.50 Å, the gap is 3.66, 3.82 and 3.72 eV, against 2.71 without it, so 1.31 Å was taken, at the peak of a curve through those. With Bi 6s's potential cut off at 1.36, 1.60 and 1.87 Å, the gap is 3.80, 3.83 and 3.80 eV, against 3.44 without it, so 1.60 Å was taken.", "With the correction, the projection is 75% O p and 18% Bi s at the valence top, and 70% Mo d, 16% O p and 10% Bi p at the conduction bottom.", "Band gap in r²SCAN itself, by our DFT code in the ground state: 2.90 eV, indirect, from a point near k = (0.17, 0, 0.33) to a point near k = (0.03, 0, 0.11)."]}, "run_times": {"this_calculation": ["VASP, PBEsol-1/2 ground state and band-edge search, with the coarser runs that choose the correction (68 atoms, 12 k-points): 4.7 h on 60 vCPUs (Intel Xeon)."]}}